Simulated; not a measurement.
{"series": "CHC* → C2* + H*, on the clean faces of conductors", "what_changes": "the face", "about": "These values are gathered from the members' own records, and the series may have further members that aren't given here. A pair of members is compared in the methods that have both. The methods disagree on it if two put it in opposite orders, each by more than any stated margin, and it's otherwise too close to tell if one is within that margin. Signs are counted likewise. A percentage is null where the mean size is within the margin. Agreement between methods doesn't show that they're right.", "quantities": [{"quantity": "the reaction's energy, in eV", "methods_and_checks": ["Plane-wave PAW DFT. rev-vdW-DF2 made the structures and vibrations, from starts that learned potentials proposed, and r²SCAN+rVV10, optB88-vdW and RPBE are single points on those structures. optB88-vdW is close kin to rev-vdW-DF2, so their agreement shows little, and RPBE has no dispersion, so it binds large fragments too weakly. A star marks what is adsorbed. Each fragment is alone in its cell on a clean face, where a film that grows is crowded and rough. Energies are electronic, with no zero-point energy unless they say so. Against 9 binding energies of H, O and small molecules on Ru, Rh and Ir, derived from measurements, the mean absolute error was 0.33 eV (29% of the mean size) in rev-vdW-DF2, 0.49 (43%) in r²SCAN+rVV10, 0.33 (29%) in optB88-vdW and 0.29 (25%) in RPBE. In rev-vdW-DF2, all of them were too strong. RPBE's error is mostly that of NH₃ and two alkanes, which it binds too weakly or not at all. In rev-vdW-DF2, 7 differences between them of over 0.2 eV (0.61 on average) were 25% off, and 100% had the right sign. So rev-vdW-DF2 missed our pass mark (0.2 eV and 25%, with differences under 50% off and 85% right in sign). Trends between faces are barely tested. No measured case had a halogen, a precursor or a large ligand, or was on Mo or a compound."], "members": [{"member": "Al₃Sc(111)", "note": "C2* moves an atom of the slab by 0.87 Å, so it doesn't simply lie on the face as that was cut.", "rev-vdW-DF2": -0.21, "r²SCAN+rVV10": -0.19, "optB88-vdW": -0.26, "RPBE": -0.07}, {"member": "Al₃Ta(110)", "rev-vdW-DF2": 0.76, "r²SCAN+rVV10": 0.9, "optB88-vdW": 0.74, "RPBE": 0.83}, {"member": "Al₃Ti(110)", "rev-vdW-DF2": 0.48, "r²SCAN+rVV10": 0.54, "optB88-vdW": 0.47, "RPBE": 0.53}, {"member": "C49-TiSi₂(021)", "rev-vdW-DF2": 0.37, "r²SCAN+rVV10": 0.26, "optB88-vdW": 0.4, "RPBE": 0.35}, {"member": "C54-TiSi₂(111)", "rev-vdW-DF2": 0.4, "r²SCAN+rVV10": 0.45, "optB88-vdW": 0.41, "RPBE": 0.47}, {"member": "C54-TiSi₂(131)", "rev-vdW-DF2": 0.15, "r²SCAN+rVV10": 0.16, "optB88-vdW": 0.17, "RPBE": 0.21}, {"member": "Co(0001)", "rev-vdW-DF2": 0.48, "r²SCAN+rVV10": 0.34, "optB88-vdW": 0.49, "RPBE": 0.53}, {"member": "CoAl(110)", "note": "C2* had the program's warning on its electronic state: unconfirmed nonmagnetic state.", "rev-vdW-DF2": 0.28, "r²SCAN+rVV10": 0.32, "optB88-vdW": 0.27, "RPBE": 0.35}, {"member": "CoSi(100)", "rev-vdW-DF2": 0.45, "r²SCAN+rVV10": 0.34, "optB88-vdW": 0.58, "RPBE": 0.64}, {"member": "CoSi₂(110)", "rev-vdW-DF2": 0.43, "r²SCAN+rVV10": 0.31, "optB88-vdW": 0.41, "RPBE": 0.49}, {"member": "CoSi₂(111)", "rev-vdW-DF2": 0.5, "r²SCAN+rVV10": 0.44, "optB88-vdW": 0.48, "RPBE": 0.51}, {"member": "CsCl-type RuSi(110)", "rev-vdW-DF2": 0.86, "r²SCAN+rVV10": 0.96, "optB88-vdW": 0.74, "RPBE": 0.86}, {"member": "Cu(111)", "rev-vdW-DF2": 0.56, "r²SCAN+rVV10": 0.42, "optB88-vdW": 0.57, "RPBE": 0.62}, {"member": "D0₂₃-ZrAl₃(110)", "rev-vdW-DF2": 0.36, "r²SCAN+rVV10": 0.37, "optB88-vdW": 0.32, "RPBE": 0.36}, {"member": "HfN(100)", "rev-vdW-DF2": 0.43, "r²SCAN+rVV10": 0.19, "optB88-vdW": 0.29, "RPBE": 0.31}, {"member": "HfSi(210)", "rev-vdW-DF2": 0.2, "r²SCAN+rVV10": 0.22, "optB88-vdW": 0.2, "RPBE": 0.35}, {"member": "Ir(100)", "rev-vdW-DF2": 0.73, "r²SCAN+rVV10": 0.7, "optB88-vdW": 0.73, "RPBE": 0.8}, {"member": "Ir(111)", "rev-vdW-DF2": 0.69, "r²SCAN+rVV10": 0.64, "optB88-vdW": 0.75, "RPBE": 0.76}, {"member": "Ir(211)", "rev-vdW-DF2": 0.2, "r²SCAN+rVV10": 0.09, "optB88-vdW": 0.26, "RPBE": 0.26}, {"member": "IrAl(110)", "rev-vdW-DF2": 0.0, "r²SCAN+rVV10": -0.06, "optB88-vdW": 0.0, "RPBE": 0.08}, {"member": "IrSi(011)", "rev-vdW-DF2": 0.8, "r²SCAN+rVV10": 0.88, "optB88-vdW": 0.7, "RPBE": 0.82}, {"member": "MnP-type RhSi(011)", "rev-vdW-DF2": 0.9, "r²SCAN+rVV10": 0.84, "optB88-vdW": 0.81, "RPBE": 0.87}, {"member": "Mo(110)", "rev-vdW-DF2": -0.15, "r²SCAN+rVV10": -0.21, "optB88-vdW": -0.14, "RPBE": -0.1}, {"member": "Mo(111)", "rev-vdW-DF2": -0.3, "r²SCAN+rVV10": -0.37, "optB88-vdW": -0.32, "RPBE": -0.32}, {"member": "Mo(321)", "rev-vdW-DF2": -0.21, "r²SCAN+rVV10": -0.31, "optB88-vdW": -0.24, "RPBE": -0.24}, {"member": "Mo₃Si(110)", "rev-vdW-DF2": 0.51, "r²SCAN+rVV10": 0.48, "optB88-vdW": 0.56, "RPBE": 0.61}, {"member": "Mo₅Si₃(110)", "rev-vdW-DF2": 0.9, "r²SCAN+rVV10": 0.91, "optB88-vdW": 0.92, "RPBE": 0.93}, {"member": "NbSi₂(10-12)", "rev-vdW-DF2": 0.69, "r²SCAN+rVV10": 0.72, "optB88-vdW": 0.74, "RPBE": 0.78}, {"member": "Ni(111)", "rev-vdW-DF2": 0.51, "r²SCAN+rVV10": 0.42, "optB88-vdW": 0.53, "RPBE": 0.57}, {"member": "NiAl(100)", "rev-vdW-DF2": 0.21, "r²SCAN+rVV10": 0.24, "optB88-vdW": 0.12, "RPBE": 0.28}, {"member": "NiAl(110)", "rev-vdW-DF2": 0.31, "r²SCAN+rVV10": 0.23, "optB88-vdW": 0.3, "RPBE": 0.36}, {"member": "NiSi(010)", "note": "C2* moves an atom of the slab by 1.47 Å, so it doesn't simply lie on the face as that was cut.", "rev-vdW-DF2": 0.37, "r²SCAN+rVV10": 0.17, "optB88-vdW": 0.31, "RPBE": 0.42}, {"member": "NiSi(111)", "rev-vdW-DF2": -0.03, "r²SCAN+rVV10": -0.16, "optB88-vdW": -0.06, "RPBE": 0.04}, {"member": "NiSi₂(111)", "rev-vdW-DF2": 0.51, "r²SCAN+rVV10": 0.39, "optB88-vdW": 0.46, "RPBE": 0.55}, {"member": "Ni₂Al₃(10-11)", "rev-vdW-DF2": 0.35, "r²SCAN+rVV10": 0.42, "optB88-vdW": 0.23, "RPBE": 0.44}, {"member": "Pt(111)", "rev-vdW-DF2": 0.83, "r²SCAN+rVV10": 0.73, "optB88-vdW": 0.92, "RPBE": 0.92}, {"member": "PtSi(011)", "rev-vdW-DF2": 0.89, "r²SCAN+rVV10": 0.77, "optB88-vdW": 0.93, "RPBE": 1.04}, {"member": "Rh(100)", "rev-vdW-DF2": 0.84, "r²SCAN+rVV10": 0.73, "optB88-vdW": 0.82, "RPBE": 0.9}, {"member": "Rh(111)", "rev-vdW-DF2": 0.56, "r²SCAN+rVV10": 0.49, "optB88-vdW": 0.6, "RPBE": 0.59}, {"member": "Rh(211)", "rev-vdW-DF2": 0.39, "r²SCAN+rVV10": 0.32, "optB88-vdW": 0.44, "RPBE": 0.48}, {"member": "RhAl(110)", "rev-vdW-DF2": 0.17, "r²SCAN+rVV10": 0.06, "optB88-vdW": 0.21, "RPBE": 0.25}, {"member": "Ru(0001)", "rev-vdW-DF2": 0.48, "r²SCAN+rVV10": 0.42, "optB88-vdW": 0.52, "RPBE": 0.55}, {"member": "Ru(10-11)", "rev-vdW-DF2": 0.4, "r²SCAN+rVV10": 0.31, "optB88-vdW": 0.47, "RPBE": 0.49}, {"member": "Ru(10-15)", "rev-vdW-DF2": -0.01, "r²SCAN+rVV10": -0.11, "optB88-vdW": 0.04, "RPBE": 0.05}, {"member": "RuAl(100)", "rev-vdW-DF2": 0.29, "r²SCAN+rVV10": 0.27, "optB88-vdW": 0.2, "RPBE": 0.33}, {"member": "RuAl(110)", "rev-vdW-DF2": 0.3, "r²SCAN+rVV10": 0.21, "optB88-vdW": 0.31, "RPBE": 0.38}, {"member": "ScSi(010)", "rev-vdW-DF2": -0.18, "r²SCAN+rVV10": -0.22, "optB88-vdW": -0.19, "RPBE": -0.1}, {"member": "TaSi₂(10-12)", "rev-vdW-DF2": 0.79, "r²SCAN+rVV10": 0.9, "optB88-vdW": 0.81, "RPBE": 0.87}, {"member": "TiN(100)", "rev-vdW-DF2": 1.57, "r²SCAN+rVV10": 1.37, "optB88-vdW": 1.47, "RPBE": 1.72}, {"member": "TiSi(210)", "rev-vdW-DF2": 0.46, "r²SCAN+rVV10": 0.48, "optB88-vdW": 0.48, "RPBE": 0.57}, {"member": "Ti₅Si₃(0001)", "note": "CHC* has no spin in r²SCAN+rVV10, which would make the slab a stronger magnet. Its energy includes rev-vdW-DF2's change with spin less the clean slab's, of -0.01 eV. CHC* had the program's warning on its electronic state: unconfirmed state. C2* has no spin in r²SCAN+rVV10, which would make the slab a stronger magnet. Its energy includes rev-vdW-DF2's change with spin less the clean slab's, of -0.02 eV. C2* had the program's warning on its electronic state: unconfirmed state. C2* has an atom of C sunk below the slab's outer ones, and lies 0.93 eV in rev-vdW-DF2 under its lowest pose without that. Sites under a face weren't sought, so another face's or fragment's may have been missed. H* has no spin in r²SCAN+rVV10, which would make the slab a stronger magnet. Its energy includes rev-vdW-DF2's change with spin less the clean slab's, of -0.03 eV. H* had the program's warning on its electronic state: changed order, unconfirmed state.", "rev-vdW-DF2": -1.42, "r²SCAN+rVV10": -1.44, "optB88-vdW": -1.36, "RPBE": -0.96}, {"member": "W(110)", "rev-vdW-DF2": -0.15, "r²SCAN+rVV10": -0.28, "optB88-vdW": -0.13, "RPBE": -0.12}, {"member": "ZrSi₂(021)", "rev-vdW-DF2": -0.05, "r²SCAN+rVV10": -0.19, "optB88-vdW": -0.07, "RPBE": 0.05}, {"member": "hexagonal MoSi₂(10-11)", "rev-vdW-DF2": 1.01, "r²SCAN+rVV10": 1.03, "optB88-vdW": 0.99, "RPBE": 1.09}, {"member": "tetragonal MoSi₂(110)", "rev-vdW-DF2": 0.21, "r²SCAN+rVV10": 0.22, "optB88-vdW": 0.19, "RPBE": 0.28}, {"member": "tetragonal MoSi₂(112)", "rev-vdW-DF2": 1.06, "r²SCAN+rVV10": 1.11, "optB88-vdW": 1.02, "RPBE": 1.02}, {"member": "tetragonal WSi₂(112)", "rev-vdW-DF2": 1.04, "r²SCAN+rVV10": 1.08, "optB88-vdW": 1.01, "RPBE": 1.01}, {"member": "β-Mo₂N(001)", "rev-vdW-DF2": 0.12, "r²SCAN+rVV10": 0.04, "optB88-vdW": 0.14, "RPBE": 0.23}, {"member": "γ-TiAl(110)", "rev-vdW-DF2": 0.21, "r²SCAN+rVV10": 0.28, "optB88-vdW": 0.14, "RPBE": 0.36}, {"member": "δ-Ni₂Si(100)", "rev-vdW-DF2": 0.34, "r²SCAN+rVV10": 0.3, "optB88-vdW": 0.47, "RPBE": 0.39}, {"member": "ε-TaN(10-11)", "rev-vdW-DF2": -0.42, "r²SCAN+rVV10": -0.46, "optB88-vdW": -0.46, "RPBE": -0.35}, {"member": "η₂-CuAl(001)", "rev-vdW-DF2": 0.29, "r²SCAN+rVV10": 0.19, "optB88-vdW": 0.25, "RPBE": 0.43}, {"member": "θ-CuAl₂(001)", "note": "CHC* moves distant atoms of the slab by up to 0.54 Å, so its energy may include a change of the face itself.", "rev-vdW-DF2": 0.29, "r²SCAN+rVV10": 0.36, "optB88-vdW": 0.25, "RPBE": 0.44}, {"member": "θ-CuAl₂(101)", "note": "C2* moves an atom of the slab by 0.76 Å, so it doesn't simply lie on the face as that was cut.", "rev-vdW-DF2": 0.51, "r²SCAN+rVV10": 0.44, "optB88-vdW": 0.47, "RPBE": 0.6}], "agreement": {"margin": 0.05, "all methods but RPBE": {"on_each_member's_sign": {"agree": 59, "disagree": 0, "too_close_to_tell": 5}, "on_each_pair's_order": {"agree": 1632, "disagree": 79, "too_close_to_tell": 305}}, "all methods": {"on_each_member's_sign": {"agree": 59, "disagree": 1, "too_close_to_tell": 4}, "on_each_pair's_order": {"agree": 1615, "disagree": 94, "too_close_to_tell": 307}}, "r²SCAN+rVV10 against rev-vdW-DF2": {"on_each_member's_sign": {"agree": 59, "disagree": 0, "too_close_to_tell": 5}, "on_each_pair's_order": {"agree": 1698, "disagree": 34, "too_close_to_tell": 284}, "mean_difference": -0.0445, "mean_absolute_difference_as_percent_of_the_mean_size": 16.3, "mean_absolute_difference_in_changes_between_members_as_percent_of_their_mean_size": 19.7}, "optB88-vdW against rev-vdW-DF2": {"on_each_member's_sign": {"agree": 60, "disagree": 0, "too_close_to_tell": 4}, "on_each_pair's_order": {"agree": 1749, "disagree": 9, "too_close_to_tell": 258}, "mean_difference": -0.00672, "mean_absolute_difference_as_percent_of_the_mean_size": 9.1, "mean_absolute_difference_in_changes_between_members_as_percent_of_their_mean_size": 13.5}, "RPBE against rev-vdW-DF2": {"on_each_member's_sign": {"agree": 60, "disagree": 0, "too_close_to_tell": 4}, "on_each_pair's_order": {"agree": 1747, "disagree": 12, "too_close_to_tell": 257}, "mean_difference": 0.0695, "mean_absolute_difference_as_percent_of_the_mean_size": 16.5, "mean_absolute_difference_in_changes_between_members_as_percent_of_their_mean_size": 14.8}}}, {"quantity": "the barrier, as the rise from the reactants to the highest of them, the top and the products, in eV", "methods_and_checks": ["Plane-wave PAW DFT. rev-vdW-DF2 made the structures and vibrations, from starts that learned potentials proposed, and r²SCAN+rVV10, optB88-vdW and RPBE are single points on those structures. optB88-vdW is close kin to rev-vdW-DF2, so their agreement shows little, and RPBE has no dispersion, so it binds large fragments too weakly. A star marks what is adsorbed. Each fragment is alone in its cell on a clean face, where a film that grows is crowded and rough. Energies are electronic, with no zero-point energy unless they say so. Against 15 barriers of small molecules on Ru, Rh, Ir and NiAl, derived from measurements (three are those of functionals that match molecular beams, one of them RPBE), the mean absolute error was 0.41 eV (46% of the mean size) in rev-vdW-DF2, 0.50 (55%) in r²SCAN+rVV10, 0.35 (39%) in optB88-vdW and 0.16 (18%) in RPBE. On average rev-vdW-DF2 put the 7 from the gas 0.56 eV (77%) too low, the 5 splittings on the surface 0.29 eV (31%) too low and the 3 recombinations 0.28 eV (22%) too high. In rev-vdW-DF2, 29 differences between them of over 0.2 eV (0.87 on average) were 58% off, and 86% had the right sign. So rev-vdW-DF2 missed our pass mark (0.2 eV and 25%, with differences under 50% off and 85% right in sign). RPBE met it. Trends between faces are barely tested. No measured case had a halogen, a precursor or a large ligand, or was on Mo or a silicide."], "members": [{"member": "Al₃Sc(111)", "note": "C2* moves an atom of the slab by 0.87 Å, so it doesn't simply lie on the face as that was cut. The top moves an atom of the slab by 0.99 Å, so it doesn't simply lie on the face as that was cut.", "rev-vdW-DF2": 0.88, "r²SCAN+rVV10": 1.01, "optB88-vdW": 0.89, "RPBE": 0.99}, {"member": "Al₃Ta(110)", "rev-vdW-DF2": 0.96, "r²SCAN+rVV10": 1.05, "optB88-vdW": 0.93, "RPBE": 1.05}, {"member": "Al₃Ti(110)", "rev-vdW-DF2": 1.13, "r²SCAN+rVV10": 1.21, "optB88-vdW": 1.1, "RPBE": 1.1}, {"member": "C49-TiSi₂(021)", "rev-vdW-DF2": 1.25, "r²SCAN+rVV10": 1.29, "optB88-vdW": 1.29, "RPBE": 1.34}, {"member": "C54-TiSi₂(111)", "note": "The top moves an atom of the slab by 0.96 Å, so it doesn't simply lie on the face as that was cut.", "rev-vdW-DF2": 1.26, "r²SCAN+rVV10": 1.29, "optB88-vdW": 1.23, "RPBE": 1.39}, {"member": "C54-TiSi₂(131)", "rev-vdW-DF2": 0.93, "r²SCAN+rVV10": 0.99, "optB88-vdW": 0.98, "RPBE": 1.0}, {"member": "Co(0001)", "rev-vdW-DF2": 1.22, "r²SCAN+rVV10": 1.28, "optB88-vdW": 1.25, "RPBE": 1.31}, {"member": "CoAl(110)", "note": "C2* had the program's warning on its electronic state: unconfirmed nonmagnetic state.", "rev-vdW-DF2": 1.3, "r²SCAN+rVV10": 1.34, "optB88-vdW": 1.33, "RPBE": 1.34}, {"member": "CoSi(100)", "rev-vdW-DF2": 0.83, "r²SCAN+rVV10": 0.72, "optB88-vdW": 1.0, "RPBE": 1.08}, {"member": "CoSi₂(110)", "rev-vdW-DF2": 1.29, "r²SCAN+rVV10": 1.4, "optB88-vdW": 1.31, "RPBE": 1.3}, {"member": "CoSi₂(111)", "rev-vdW-DF2": 1.43, "r²SCAN+rVV10": 1.46, "optB88-vdW": 1.48, "RPBE": 1.44}, {"member": "CsCl-type RuSi(110)", "note": "The top moves an atom of the slab by 0.92 Å, so it doesn't simply lie on the face as that was cut.", "rev-vdW-DF2": 1.57, "r²SCAN+rVV10": 1.71, "optB88-vdW": 1.4, "RPBE": 1.6}, {"member": "Cu(111)", "rev-vdW-DF2": 1.45, "r²SCAN+rVV10": 1.4, "optB88-vdW": 1.5, "RPBE": 1.51}, {"member": "D0₂₃-ZrAl₃(110)", "rev-vdW-DF2": 0.9, "r²SCAN+rVV10": 0.98, "optB88-vdW": 0.86, "RPBE": 0.92}, {"member": "HfN(100)", "rev-vdW-DF2": 1.54, "r²SCAN+rVV10": 1.51, "optB88-vdW": 1.52, "RPBE": 1.57}, {"member": "HfSi(210)", "rev-vdW-DF2": 1.01, "r²SCAN+rVV10": 1.11, "optB88-vdW": 1.0, "RPBE": 1.17}, {"member": "Ir(100)", "rev-vdW-DF2": 1.34, "r²SCAN+rVV10": 1.37, "optB88-vdW": 1.35, "RPBE": 1.4}, {"member": "Ir(111)", "rev-vdW-DF2": 1.44, "r²SCAN+rVV10": 1.44, "optB88-vdW": 1.53, "RPBE": 1.52}, {"member": "Ir(211)", "rev-vdW-DF2": 1.07, "r²SCAN+rVV10": 1.04, "optB88-vdW": 1.13, "RPBE": 1.14}, {"member": "IrAl(110)", "rev-vdW-DF2": 1.06, "r²SCAN+rVV10": 1.07, "optB88-vdW": 1.09, "RPBE": 1.14}, {"member": "IrSi(011)", "rev-vdW-DF2": 1.9, "r²SCAN+rVV10": 2.15, "optB88-vdW": 1.81, "RPBE": 1.89}, {"member": "MnP-type RhSi(011)", "rev-vdW-DF2": 1.83, "r²SCAN+rVV10": 1.9, "optB88-vdW": 1.82, "RPBE": 1.9}, {"member": "Mo(110)", "rev-vdW-DF2": 1.0, "r²SCAN+rVV10": 1.02, "optB88-vdW": 1.05, "RPBE": 1.05}, {"member": "Mo(111)", "rev-vdW-DF2": 0.45, "r²SCAN+rVV10": 0.44, "optB88-vdW": 0.48, "RPBE": 0.45}, {"member": "Mo(321)", "rev-vdW-DF2": 0.73, "r²SCAN+rVV10": 0.73, "optB88-vdW": 0.76, "RPBE": 0.77}, {"member": "Mo₃Si(110)", "rev-vdW-DF2": 0.95, "r²SCAN+rVV10": 0.99, "optB88-vdW": 0.98, "RPBE": 1.02}, {"member": "Mo₅Si₃(110)", "rev-vdW-DF2": 1.62, "r²SCAN+rVV10": 1.8, "optB88-vdW": 1.69, "RPBE": 1.75}, {"member": "NbSi₂(10-12)", "rev-vdW-DF2": 1.63, "r²SCAN+rVV10": 1.78, "optB88-vdW": 1.67, "RPBE": 1.72}, {"member": "Ni(111)", "rev-vdW-DF2": 1.3, "r²SCAN+rVV10": 1.28, "optB88-vdW": 1.35, "RPBE": 1.35}, {"member": "NiAl(100)", "rev-vdW-DF2": 1.21, "r²SCAN+rVV10": 1.19, "optB88-vdW": 1.17, "RPBE": 1.26}, {"member": "NiAl(110)", "rev-vdW-DF2": 1.29, "r²SCAN+rVV10": 1.29, "optB88-vdW": 1.3, "RPBE": 1.33}, {"member": "NiSi(010)", "note": "C2* moves an atom of the slab by 1.47 Å, so it doesn't simply lie on the face as that was cut. The top moves an atom of the slab by 1.4 Å, so it doesn't simply lie on the face as that was cut.", "rev-vdW-DF2": 1.04, "r²SCAN+rVV10": 0.98, "optB88-vdW": 1.05, "RPBE": 1.1}, {"member": "NiSi(111)", "note": "The top moves an atom of the slab by 0.97 Å, so it doesn't simply lie on the face as that was cut.", "rev-vdW-DF2": 0.98, "r²SCAN+rVV10": 0.91, "optB88-vdW": 1.01, "RPBE": 1.13}, {"member": "NiSi₂(111)", "rev-vdW-DF2": 1.29, "r²SCAN+rVV10": 1.29, "optB88-vdW": 1.32, "RPBE": 1.37}, {"member": "Ni₂Al₃(10-11)", "rev-vdW-DF2": 1.04, "r²SCAN+rVV10": 1.04, "optB88-vdW": 0.98, "RPBE": 1.13}, {"member": "Pt(111)", "rev-vdW-DF2": 1.53, "r²SCAN+rVV10": 1.51, "optB88-vdW": 1.62, "RPBE": 1.62}, {"member": "PtSi(011)", "rev-vdW-DF2": 1.98, "r²SCAN+rVV10": 1.98, "optB88-vdW": 2.06, "RPBE": 2.19}, {"member": "Rh(100)", "rev-vdW-DF2": 1.5, "r²SCAN+rVV10": 1.49, "optB88-vdW": 1.49, "RPBE": 1.55}, {"member": "Rh(111)", "rev-vdW-DF2": 1.32, "r²SCAN+rVV10": 1.31, "optB88-vdW": 1.36, "RPBE": 1.35}, {"member": "Rh(211)", "rev-vdW-DF2": 1.05, "r²SCAN+rVV10": 1.05, "optB88-vdW": 1.11, "RPBE": 1.13}, {"member": "RhAl(110)", "rev-vdW-DF2": 1.2, "r²SCAN+rVV10": 1.19, "optB88-vdW": 1.26, "RPBE": 1.27}, {"member": "Ru(0001)", "rev-vdW-DF2": 1.31, "r²SCAN+rVV10": 1.31, "optB88-vdW": 1.35, "RPBE": 1.37}, {"member": "Ru(10-11)", "rev-vdW-DF2": 1.44, "r²SCAN+rVV10": 1.44, "optB88-vdW": 1.51, "RPBE": 1.49}, {"member": "Ru(10-15)", "rev-vdW-DF2": 0.74, "r²SCAN+rVV10": 0.7, "optB88-vdW": 0.81, "RPBE": 0.81}, {"member": "RuAl(100)", "rev-vdW-DF2": 0.69, "r²SCAN+rVV10": 0.68, "optB88-vdW": 0.64, "RPBE": 0.81}, {"member": "RuAl(110)", "rev-vdW-DF2": 1.2, "r²SCAN+rVV10": 1.2, "optB88-vdW": 1.24, "RPBE": 1.21}, {"member": "ScSi(010)", "rev-vdW-DF2": 0.83, "r²SCAN+rVV10": 0.86, "optB88-vdW": 0.89, "RPBE": 0.98}, {"member": "TaSi₂(10-12)", "rev-vdW-DF2": 1.71, "r²SCAN+rVV10": 1.86, "optB88-vdW": 1.75, "RPBE": 1.79}, {"member": "TiN(100)", "rev-vdW-DF2": 2.08, "r²SCAN+rVV10": 2.08, "optB88-vdW": 2.15, "RPBE": 2.36}, {"member": "TiSi(210)", "rev-vdW-DF2": 1.13, "r²SCAN+rVV10": 1.2, "optB88-vdW": 1.19, "RPBE": 1.21}, {"member": "Ti₅Si₃(0001)", "note": "CHC* has no spin in r²SCAN+rVV10, which would make the slab a stronger magnet. Its energy includes rev-vdW-DF2's change with spin less the clean slab's, of -0.01 eV. CHC* had the program's warning on its electronic state: unconfirmed state. C2* has no spin in r²SCAN+rVV10, which would make the slab a stronger magnet. Its energy includes rev-vdW-DF2's change with spin less the clean slab's, of -0.02 eV. C2* had the program's warning on its electronic state: unconfirmed state. C2* has an atom of C sunk below the slab's outer ones, and lies 0.93 eV in rev-vdW-DF2 under its lowest pose without that. Sites under a face weren't sought, so another face's or fragment's may have been missed. H* has no spin in r²SCAN+rVV10, which would make the slab a stronger magnet. Its energy includes rev-vdW-DF2's change with spin less the clean slab's, of -0.03 eV. H* had the program's warning on its electronic state: changed order, unconfirmed state. The top has no spin in r²SCAN+rVV10, which would make the slab a stronger magnet. Its energy includes rev-vdW-DF2's change with spin less the clean slab's, of -0.01 eV. The top had the program's warning on its electronic state: unconfirmed state.", "rev-vdW-DF2": 1.3, "r²SCAN+rVV10": 1.36, "optB88-vdW": 1.35, "RPBE": 1.42}, {"member": "W(110)", "rev-vdW-DF2": 1.0, "r²SCAN+rVV10": 1.04, "optB88-vdW": 1.04, "RPBE": 1.08}, {"member": "ZrSi₂(021)", "rev-vdW-DF2": 1.24, "r²SCAN+rVV10": 1.27, "optB88-vdW": 1.27, "RPBE": 1.32}, {"member": "hexagonal MoSi₂(10-11)", "rev-vdW-DF2": 1.75, "r²SCAN+rVV10": 1.89, "optB88-vdW": 1.8, "RPBE": 1.83}, {"member": "tetragonal MoSi₂(110)", "rev-vdW-DF2": 1.03, "r²SCAN+rVV10": 1.09, "optB88-vdW": 1.06, "RPBE": 1.12}, {"member": "tetragonal MoSi₂(112)", "rev-vdW-DF2": 2.07, "r²SCAN+rVV10": 2.27, "optB88-vdW": 2.03, "RPBE": 2.11}, {"member": "tetragonal WSi₂(112)", "rev-vdW-DF2": 1.86, "r²SCAN+rVV10": 1.91, "optB88-vdW": 1.89, "RPBE": 1.86}, {"member": "β-Mo₂N(001)", "rev-vdW-DF2": 1.06, "r²SCAN+rVV10": 1.01, "optB88-vdW": 1.07, "RPBE": 1.14}, {"member": "γ-TiAl(110)", "rev-vdW-DF2": 1.28, "r²SCAN+rVV10": 1.41, "optB88-vdW": 1.25, "RPBE": 1.38}, {"member": "δ-Ni₂Si(100)", "rev-vdW-DF2": 0.85, "r²SCAN+rVV10": 0.81, "optB88-vdW": 0.99, "RPBE": 0.97}, {"member": "ε-TaN(10-11)", "rev-vdW-DF2": 0.94, "r²SCAN+rVV10": 0.95, "optB88-vdW": 0.91, "RPBE": 0.98}, {"member": "η₂-CuAl(001)", "rev-vdW-DF2": 0.88, "r²SCAN+rVV10": 0.87, "optB88-vdW": 0.91, "RPBE": 1.13}, {"member": "θ-CuAl₂(001)", "note": "CHC* moves distant atoms of the slab by up to 0.54 Å, so its energy may include a change of the face itself. The top moves an atom of the slab by 0.83 Å, so it doesn't simply lie on the face as that was cut.", "rev-vdW-DF2": 0.87, "r²SCAN+rVV10": 0.84, "optB88-vdW": 0.78, "RPBE": 0.94}, {"member": "θ-CuAl₂(101)", "note": "C2* moves an atom of the slab by 0.76 Å, so it doesn't simply lie on the face as that was cut. The top moves an atom of the slab by 1.24 Å, so it doesn't simply lie on the face as that was cut.", "rev-vdW-DF2": 1.42, "r²SCAN+rVV10": 1.54, "optB88-vdW": 1.35, "RPBE": 1.53}], "agreement": {"margin": 0.05, "all methods but RPBE": {"on_each_member's_sign": {"agree": 64, "disagree": 0}, "on_each_pair's_order": {"agree": 1667, "disagree": 41, "too_close_to_tell": 308}}, "all methods": {"on_each_member's_sign": {"agree": 64, "disagree": 0}, "on_each_pair's_order": {"agree": 1629, "disagree": 64, "too_close_to_tell": 323}}, "r²SCAN+rVV10 against rev-vdW-DF2": {"on_each_member's_sign": {"agree": 64, "disagree": 0}, "on_each_pair's_order": {"agree": 1741, "disagree": 7, "too_close_to_tell": 268}, "mean_difference": 0.0344, "mean_absolute_difference_as_percent_of_the_mean_size": 4.4, "mean_absolute_difference_in_changes_between_members_as_percent_of_their_mean_size": 19.3}, "optB88-vdW against rev-vdW-DF2": {"on_each_member's_sign": {"agree": 64, "disagree": 0}, "on_each_pair's_order": {"agree": 1736, "disagree": 10, "too_close_to_tell": 270}, "mean_difference": 0.0213, "mean_absolute_difference_as_percent_of_the_mean_size": 3.9, "mean_absolute_difference_in_changes_between_members_as_percent_of_their_mean_size": 14.7}, "RPBE against rev-vdW-DF2": {"on_each_member's_sign": {"agree": 64, "disagree": 0}, "on_each_pair's_order": {"agree": 1736, "disagree": 11, "too_close_to_tell": 269}, "mean_difference": 0.0797, "mean_absolute_difference_as_percent_of_the_mean_size": 6.5, "mean_absolute_difference_in_changes_between_members_as_percent_of_their_mean_size": 15.4}}}]}